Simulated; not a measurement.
{"property": "migration barrier of a dopant or an impurity", "host": "ZrSiO4", "host_structure": "zircon-type", "guest": "Li", "defect": "interstitial Li", "charge": 1, "unpaired_electrons": 0, "choice_of_charge": "Only this charge was tried. It needn't be the stable one at a given Fermi level.", "definition": "The highest point of the lowest path that was found on which the guest can travel without end in at least one direction, counted from the defect's lowest form (a form is a relaxed local minimum), at a fixed charge and spin. As for diffusion in equilibrium, the path needn't pass through that form, though a guest that starts there has to get out of it first. The guest may take a host atom's site while that atom stays beside it (within 3.3 Å for the lowest form, unless the path has a lower one, and about 4.7 Å on the way, or 0.3 Å more in the larger cell). It leaves out the energy to form the defect, and any trapping at others.", "method": "Plane-wave PAW DFT in our DFT code, on the host's r²SCAN lattice, with the supercell fixed and all atoms free. Forms were relaxed from many starts and joined by climbing-image elastic bands, in r²SCAN at 420 eV, in 96 sites with one mean-value k-point. The search then went on from its low forms and hops in 324 sites with the Γ point. In all it took 60 relaxations and 27 bands in r²SCAN. r²SCAN's barrier is from single points on the deciding structures, at 520 eV with one mean-value k-point. HSE06's adds to each of those the change from r²SCAN to HSE06 in the 96-site cell, where both relaxed the forms and the bands. HSE06 had no search of its own. The barrier has no spin polarisation. Single points at 420 eV, with the searches' k-points, then tested the lowest form and the highest saddle against r²SCAN's triplet and, if that lay under 2.5 eV above, against a start with opposite spins. Warnings about magnetism can come from those. A charged cell has a uniform background, and no correction, which would nearly cancel in a barrier. There is no zero-point, thermal, spin–orbit or added dispersion term.", "known_errors": "Against measured barriers of interstitials, r²SCAN missed 13 in covalent semiconductors, mostly silicon, by 0.11 eV on average (at worst 0.75 too low); 5 of H, Li and He in TiO₂, SnO₂ and In₂O₃ by 0.42 eV on average (at worst 1.15 too low); and 10 loosely measured ones, most in nitrides, by 0.43 eV on average (at worst 1.15 too low). HSE06 did about as well. None was of a halogen or in HfO₂, ZrO₂ or Al₂O₃, and a measured barrier can include trapping or be along a harder direction. The search can miss a lower form or path. A second one, with other random starts and twice the effort, moved 3 of 97 barriers by over 0.1 eV. VASP, on the same structures, came within 0.02 eV of 18 r²SCAN barriers of closed-shell defects in hosts with a gap, on average, and 0.11 at worst.", "migration_barrier_eV": {"r2SCAN": 0.07, "HSE06": 0.08}, "r2SCAN_barrier_is_for_travel": "along [0 0 1]", "directions": {"about": "These are r²SCAN's as relaxed, and those by extent count from form A. Directions and planes are in the conventional cell, and stand for their equivalents, which together may span more dimensions than one path does. All but the lowest had a lighter search, and so are upper bounds.", "r2SCAN_barriers_by_extent_of_travel_eV": {"along [0 0 1]": 0.07, "in all three dimensions": 1.57}}, "path": {"about": "Structures and energies here are r²SCAN's as relaxed, before the final single points, and energies count from form A. A letter stands for all of a form's copies by symmetry, and a hop may be taken either way. Up to five of the lowest forms are listed, with those on the path. Other atoms than those named may lie well off their sites.", "forms": {"A": {"r2SCAN_energy_eV": 0.0, "is": "Li between the sites. Nearest to the guest are 4 O at 1.82 to 1.87 Å."}}, "hops": [{"hop": 1, "between": ["A", "A"], "largest_moves": "Li by 1.5 Å", "r2SCAN_energies_along_it_eV": [0.0, 0.03, 0.07, 0.03, 0.0], "is_the_highest": true}], "a_sequence_of_hops_that_repeats": [1], "at_the_highest_saddle": "Nearest to the guest are 2 O at 1.81 Å and 2 O at 2.02 Å."}, "r2SCAN_as_relaxed_by_sites_in_the_supercell_eV": {"96": 0.07, "324": 0.07, "96, for the larger cell's form and saddle": 0.07}, "structures": {"about": "The cells are the host's r²SCAN ones. The atoms are those within 4.5 Å of the guest, in Å from it, as r²SCAN relaxed them. The saddle needn't lie beside the lowest form.", "space_group": "I4_1/amd (141)", "conventional_cell_ang": [[6.624, 0.0, 0.0], [0.0, 6.624, 0.0], [0.0, 0.0, 5.988]], "supercell_ang": [[-9.935, 9.935, 8.982], [9.935, -9.935, 8.982], [9.935, 9.935, -8.982]], "lowest_form": ["Li 0.00 0.00 0.00", "O 1.74 -0.31 -0.43", "O -0.31 1.74 0.44", "O -1.53 -0.35 -1.01", "O -0.34 -1.53 1.02", "Si -1.63 -1.64 0.00", "O 0.55 1.75 -1.89", "O 1.76 0.55 1.90", "Zr 1.87 1.87 0.00", "Si 1.79 -1.56 -1.50", "Si -1.56 1.78 1.51", "Zr -1.59 1.82 -1.52", "Zr 1.82 -1.59 1.53", "O 0.54 -1.56 -2.54", "O -1.55 0.54 2.55", "O -2.75 1.79 0.41", "O 1.80 -2.76 -0.41", "O -1.60 -2.80 -1.09", "O -2.80 -1.60 1.10", "Zr -1.55 -1.56 -3.01", "Zr -1.56 -1.55 3.02", "O -1.55 0.55 -3.39", "O 0.55 -1.55 3.40", "Si 1.76 1.77 -2.98", "Si 1.77 1.76 2.99", "O 2.99 1.79 -1.91", "O 1.79 2.99 1.92", "O 2.99 -1.54 -2.57", "O -1.54 2.99 2.57", "O -1.53 3.87 -1.07", "O 3.87 -1.53 1.07", "O 1.77 3.89 -0.42", "O 3.89 1.77 0.43", "O 1.77 0.55 -4.05", "O 0.55 1.77 4.05", "O -3.65 1.77 -1.92", "O 1.77 -3.65 1.93"], "highest_saddle": ["Li 0.00 0.00 0.00", "O 1.74 -0.37 -0.32", "O -1.74 -0.37 0.32", "O 0.42 1.61 1.14", "O -0.42 1.61 -1.14", "O -0.43 -1.51 -1.72", "O 0.43 -1.51 1.72", "Si 1.73 -1.62 0.75", "Si -1.73 -1.62 -0.75", "Zr -1.75 1.81 0.78", "Zr 1.75 1.81 -0.78", "O -1.68 0.52 2.66", "O 1.68 0.52 -2.66", "Zr -1.68 -1.59 2.26", "Zr 1.68 -1.59 -2.26", "Si 1.64 1.71 2.23", "Si -1.64 1.71 -2.23", "O -1.70 -2.81 0.34", "O 1.70 -2.81 -0.34", "O 2.87 1.76 1.16", "O -2.87 1.76 -1.16", "O 1.68 0.50 3.31", "O -1.68 0.50 -3.31", "O 2.90 -1.62 1.85", "O -2.90 -1.62 -1.85", "O 1.64 3.84 -0.32", "O -1.64 3.84 0.32", "O -1.67 2.96 2.67", "O 1.67 2.96 -2.67", "O -3.78 1.75 1.18", "O 3.78 1.75 -1.18", "Zr 1.67 -1.58 3.76", "Zr -1.67 -1.58 -3.76", "Si -1.66 1.73 3.75", "Si 1.66 1.73 -3.75", "O -0.44 -1.57 4.14", "O 0.44 -1.57 -4.14", "O 3.76 -1.58 -1.83", "O -3.76 -1.58 1.83"]}, "warnings_in_any_run_including_those_set_aside": {"cutoff_below_recommended": "The cutoff of 420 eV is below the recommended 500 eV.", "changed_orbitals": "An atom's p, d or f electrons moved to other orbitals or atoms between two SCF runs.", "lost_moment": "An atom or the cell lost its initial magnetic moment."}, "run_times": ["a first look at one charge, with several r²SCAN relaxations side by side, in our DFT code (97 atoms): 189 s on 16 vCPUs (AMD EPYC).", "a stretch of the search, which is many r²SCAN relaxations and elastic bands, in our DFT code, 2 runs (97 to 325 atoms): 1,504 to 2,111 s each on 16 vCPUs (AMD EPYC).", "r²SCAN single point, in our DFT code, 2 runs (97 atoms): 23 to 26 s each on 16 vCPUs (AMD EPYC).", "r²SCAN single point, at the higher cutoff and on the finer mesh, in our DFT code, 2 runs (325 atoms): 94 to 97 s each on 16 vCPUs (AMD EPYC).", "relaxations in r²SCAN and then in HSE06, in our DFT code (97 atoms): 72 s on 16 vCPUs (AMD EPYC).", "elastic bands in r²SCAN and then in HSE06, with their ends' relaxations, in our DFT code (97 atoms): 347 s on 16 vCPUs (AMD EPYC).", "HSE06 single point, in our DFT code (97 atoms): 48 s on 16 vCPUs (AMD EPYC).", "r²SCAN single points that test a closed shell against spin-polarised states, in our DFT code, 3 runs (97 to 325 atoms): 55 to 263 s each on 16 vCPUs (AMD EPYC)."]}